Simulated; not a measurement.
{"formula": "Ga2SBr2", "space_group": "P2_1/m", "property": "relaxed structure and formation energy", "method": {"name": "r²SCAN+rVV10", "program": "dft", "known_error": "On crystals of molecules or chains in our tests, it missed measured formation enthalpies by 0.07 eV per atom and volumes by 3% on average. Its competing phases and elements may have used any of our builds. Put on one zero, their energies agreed within 0.13 meV per atom in nine of ten, but about one magnetic run in fifty ended in another state."}, "notes": ["A learned potential took the relaxation's first steps, and DFT finished it. No distortion of lower symmetry was looked for, except any that an order of spins or orbitals brings, so the crystal may be unstable against one.", "The hull is built from a list of measured and predicted phases of these elements, in the same method. Most of those were relaxed by a learned potential and then loosely by DFT, which in a few left the potential's cell as it was.", "A label such as Br1 counts that element's sites, in the structure's order.", "Our list of phases has no other structure of this formula, so none was compared.", "The gap in r²SCAN+rVV10 is typically 20 to 30% too narrow, by our tests."], "structure": {"cell": {"a": 6.872, "b": 6.543, "c": 6.914, "beta": 110.18}, "sites": [["Ga", "4f", 0.153, 0.0005, 0.1531], ["S", "2e", 0.6603, 0.25, 0.6604], ["Br", "2e", 0.0731, 0.25, 0.3926], ["Br", "2e", 0.3956, 0.25, 0.0759]], "relaxed_in": "r²SCAN+rVV10", "before_relaxation": {"source": "a calculated one from the Alexandria database", "space_group": "P-1", "cell": {"a": 6.672, "b": 7.531, "c": 7.686, "alpha": 111.01, "beta": 91.13, "gamma": 91.49}, "sites": [["Ga", "2i", 0.0071, 0.1413, 0.1437], ["Ga", "2i", 0.4923, 0.8587, 0.8562], ["S", "2i", 0.2337, 0.6887, 0.6833], ["Br", "2i", 0.26, 0.0692, 0.3605], ["Br", "2i", 0.2627, 0.371, 0.0868]]}}, "values": {"formation_energy_eV_per_atom": -0.722, "energy_above_hull_meV_per_atom": 91, "cohesive_energy_eV_per_atom": 3.14, "band_gap_eV": 3.02, "gap_is_direct": false, "least_direct_gap_eV": 3.22, "density_g_per_cm3": 3.77, "volume_Å3_per_atom": 29.18, "magnetic_order": "none", "dimensions_of_bonding": 1, "is_polar": false, "nearest_neighbours_Å": {"Ga–S": 2.2, "Ga–Br": 2.52}, "neighbours": {"Ga": "1 S at 2.20 Å, 1 Ga at 2.42 Å and 2 Br at 2.52 Å [GaSBr₂, with angles of 92 and 108°]", "S": "2 Ga at 2.20 Å (96° apart)", "Br1": "2 Ga at 2.52 Å (81° apart)", "Br2": "2 Ga at 2.52 Å (81° apart)"}, "lowest_mixture_of_other_formulas": [{"formula": "GaBr2", "space_group": "C2/m", "share_of_atoms": 0.6, "formation_energy_eV_per_atom": -0.838, "structure_is_from": "Alexandria"}, {"formula": "GaS", "space_group": "P6_3/mmc", "share_of_atoms": 0.4, "formation_energy_eV_per_atom": -0.774, "structure_is_from": "the Materials Project"}], "energy_above_that_mixture_meV_per_atom": 91}, "notes_on_the_results": {"notes": ["The crystal's structure is within 0.1 Å of space group Cmcm.", "The crystal's relaxation began in space group P-1 with 10 atoms in the primitive cell, and ended within 0.03 Å of the higher symmetry of space group P2_1/m.", "Through its 1 S and 2 Br, Ga shares an edge with 1 Ga, and a corner with 1 Ga (Ga–S–Ga 96°).", "The strongest bonds, judged by their lengths, form chains, and the shortest contact between those is S–Br at 3.82 Å.", "The formation energy is relative to α-Ga, orthorhombic S₈ and solid Br₂.", "No moments survive from a start with parallel spins.", "The band gap is indirect, from the zone-boundary point k = (0, 0, 0.5) to a point near k = (0, 0.4, 0). The least direct gap lies at a point near k = (0.25, 0.13, 0.27). Here k is in the reciprocal axes of the conventional cell."]}, "run_times": {"relaxation_and_ground_state": ["The learned potential PET-MAD, first guess at the structure, which DFT may not use (10 atoms): 17 s on 4 vCPUs (AMD EPYC).", "r²SCAN+rVV10 single point (10 atoms, 36 k-points, spin-polarised): 5 s on 16 vCPUs (Intel Xeon).", "r²SCAN+rVV10 relaxation, 2 runs (10 atoms): 11 s (144 k-points, 2 steps) and 18 s (36 k-points, 14 steps) on 16 vCPUs (Intel Xeon).", "r²SCAN+rVV10 single point with band energies, 2 runs (10 atoms, 36 k-points): 7 s (bands at 125 k-points) and 7 s (bands at 59 k-points) on 16 vCPUs (Intel Xeon).", "r²SCAN+rVV10 single point with band energies (10 atoms, 36 k-points, bands at 15 k-points): 16 s on 4 vCPUs (Intel Xeon).", "Together these used 15 vCPU-minutes."]}}